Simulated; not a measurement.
{"formula": "SrGe2O5", "space_group": "Cmce", "property": "elastic stiffness", "method": {"name": "r²SCAN, from the stresses under strains of about 1% with the atoms relaxed, at 0 K", "program": "dft", "known_error": "In our tests of r²SCAN on semiconductors and insulators without moments, the bulk modulus was typically 6% from the measured one (167 crystals), and the shear modulus 4%, mostly too high (57)."}, "notes": ["The constants are the independent ones, in Voigt's notation, with x along a and y in the plane of a and b.", "The first three moduli are a polycrystal's, as Hill's means of Reuss's and Voigt's bounds, and they give the sound speeds and the Debye temperature. The hydrostatic bulk modulus is a single crystal's, in the limit of zero pressure. The minimum conductivity is Cahill's estimate of what vibrations alone would carry in the same solid fully disordered, at high temperature, and isn't the crystal's.", "An elastically stable crystal can still have unstable vibrations.", "The remaining notes are on the crystal's structure and ground state.", "The gap in r²SCAN is typically 20 to 30% too narrow, by our tests."], "values": {"bulk_modulus_GPa": 123, "shear_modulus_GPa": 66.5, "young_modulus_GPa": 169, "poisson_ratio": 0.27, "elastically_stable": true, "elastic_constants_GPa": {"C11": 332, "C12": 90.0, "C13": 48.8, "C22": 282, "C23": 45.6, "C33": 180, "C44": 35.3, "C55": 43.4, "C66": 85.2}, "density_g_per_cm3": 5.68, "hydrostatic_bulk_modulus_GPa": 118, "bulk_modulus_bounds_GPa": [118, 129], "shear_modulus_bounds_GPa": [59.6, 73.4], "universal_anisotropy_index": 1.3, "bulk_over_shear_modulus": 1.86, "young_moduli_along_x_y_z_GPa": [296, 252, 169], "linear_compressibilities_along_x_y_z_per_TPa": [1.74, 2.26, 4.5], "longitudinal_sound_speed_km_per_s": 6.11, "transverse_sound_speed_km_per_s": 3.42, "mean_sound_speed_km_per_s": 3.81, "debye_temperature_K": 503, "minimum_lattice_thermal_conductivity_W_per_m_K": 1.4}, "structure": {"cell": {"a": 5.463, "b": 9.726, "c": 13.768}, "sites": [["Sr", "8f", 0, 0.162, 0.0833], ["Ge", "8f", 0, 0.0052, 0.6365], ["Ge", "8f", 0, 0.1735, 0.8214], ["O", "8e", 0.25, 0.2501, 0.25], ["O", "8f", 0, 0.0046, 0.7623], ["O", "8f", 0, 0.1672, 0.4059], ["O", "16g", 0.2419, 0.0935, 0.9126]], "relaxed_in": "r²SCAN", "starting_structure": "a calculated one from the Open Quantum Materials Database"}, "ground_state": {"method": "r²SCAN", "program": "dft", "energy_above_hull_meV_per_atom": 19, "magnetic_order": "none"}, "notes_on_the_results": {"notes": ["The remaining notes are on the crystal's structure and ground state.", "Another structure of this formula, one built by analogy in space group P-1, lies 9 meV per atom below the crystal."]}, "run_times": {"this_property": ["r²SCAN relaxation in a fixed cell for the elastic constants, 2 runs (32 atoms, 81 k-points): 3 s (2 steps) and 5 s (6 steps) on one H100 GPU.", "r²SCAN relaxation in a fixed cell for the elastic constants, 5 runs (32 atoms, 81 k-points): from 27 s to 2.6 min (both of those: 6 steps) on 16 vCPUs, summing to 6.2 min.", "Together these used 99 vCPU-minutes and 8 s of an H100."]}}